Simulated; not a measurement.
{"formula": "Cu2Sb", "space_group": "P4/nmm", "property": "relaxed structure and ground state", "method": {"name": "r²SCAN", "program": "dft", "spin_orbit_shift_from": {"band gap": "r²SCAN+SOC", "formation energy": "r²SCAN+SOC"}, "in_general": "The crystal is relaxed with density functional theory in a plane-wave PAW code, using r²SCAN, a meta-GGA functional, with spin. DFT starts from a learned potential's guess (PET-MAD or PET-OMat) where that lies near the starting structure, and from the starting structure too where the guess goes far. A few collinear magnetic orders are tried wherever a moment survives, and the relaxation keeps the starting symmetry unless such an order lowers it. All this is at 0 K, for perfectly ordered crystals, without zero-point energy, spin–orbit coupling, a Hubbard U or long-range dispersion forces."}, "structure": {"origin_choice": 2, "cell": {"a": 3.999, "c": 6.057}, "sites": [["Cu", "2a", 0.75, 0.25, 0], ["Cu", "2c", 0.25, 0.25, 0.2654], ["Sb", "2c", 0.25, 0.25, 0.7016]], "relaxed_in": "r²SCAN", "starting_structure": "a measured one from the Crystallography Open Database", "before_relaxation": {"space_group": "P4/nmm", "origin_choice": 2, "cell": {"a": 4.001, "c": 6.104}, "sites": [["Cu", "2a", 0.75, 0.25, 0], ["Cu", "2c", 0.25, 0.25, 0.27], ["Sb", "2c", 0.25, 0.25, 0.7]]}}, "values": {"volume_Å3_per_atom": 16.14, "density_g_per_cm3": 8.53, "formation_energy_eV_per_atom": 0.031, "cohesive_energy_eV_per_atom": 3.41, "band_gap_eV": 0.0, "formation_energy_with_spin_orbit_eV_per_atom": 0.034, "band_gap_with_spin_orbit_eV": 0.0, "magnetic_order": "none"}, "measured": ["Measured at an unlisted temperature: a = 4.001 Å and c = 6.104 Å (Zeitschrift für Kristallographie 171, 23, 1985; COD 9008317). The relaxed volume is 0.9% smaller. In the measured cell, the relaxed fractional coordinates put every atom within 0.03 Å of its measured place."], "notes_on_the_results": {"notes": ["Relaxed Cu₂Sb: space group P4/nmm, 6 atoms in the primitive cell, 16.14 Å³ per atom, 8.53 g/cm³", "Neighbours: Cu1 has 8 Cu (4 at 2.57 and 4 at 2.83 Å) and 4 Sb at 2.70 Å [cuboctahedron]. Cu2 has 4 Cu at 2.57 Å and 5 Sb (1 at 2.64 and 4 at 2.83 Å). Sb has 9 Cu (1 at 2.64, 4 at 2.70 and 4 at 2.83 Å). The shortest Sb–Sb distance is 3.74 Å.", "Formation energy: 0.031 eV per atom, from fcc Cu (space group Fm-3m) and rhombohedral Sb (space group R-3m).", "Magnetism: no moments. No lower state came from starting with parallel spins.", "Band gap (r²SCAN): none, so it is a metal. The density of states at the Fermi level, averaged over about 0.1 eV, is 0.27 per eV per atom.", "In r²SCAN it is a metal with spin–orbit coupling and without it. The coupling hardly changes the density of states at the Fermi level.", "In r²SCAN the coupling raises the formation energy by 0.003 eV per atom, to 0.034."]}, "run_times": {"this_calculation": ["r²SCAN single point, 5 runs (6 atoms): from 5 s (384 k-points, light settings) to 15 s (384 k-points, spin-polarised, light settings) on 4 vCPUs (AMD EPYC), summing to 53 s.", "r²SCAN relaxation (6 atoms, 384 k-points, 4 steps): 16 s on 4 vCPUs (AMD EPYC).", "r²SCAN single point with band energies (6 atoms, 490 k-points, bands at 209 k-points): 18 s on 4 vCPUs (AMD EPYC).", "r²SCAN single point with density of states (6 atoms, 216 k-points, 1,728-point k-mesh for the density of states): 26 s on 4 vCPUs (AMD EPYC).", "r²SCAN+SOC single point with density of states (6 atoms, 216 k-points, 1,728-point k-mesh for the density of states): 18 s on 16 vCPUs (AMD EPYC).", "Together these used 12 vCPU-minutes."]}}